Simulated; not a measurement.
{"formula": "GaBr3", "space_group": "P2_1/c", "property": "a structure, formation energy and energy above competing phases from up to four learned potentials", "method": {"name": "a look by learned potentials, starting from the crystal as relaxed in r²SCAN+rVV10", "program": "UPET 0.3.1; MACE 0.3.16; ASE 3.30", "run_in": "the learned potential PET-MAD", "as_run": ["Learned potentials relaxed the crystal again, with its symmetry kept, so the structure and all values here come from their relaxations and not from DFT's. They give no moments and no gap. This is PET-MAD's structure."], "in_general": "Up to four learned potentials, and not DFT, relax the crystal, its elements and its likeliest competing phases: PET-MAD 1.6 and PET-OMATPES, which learned r²SCAN, and PET-OMat and MACE-MPA-0, which learned PBE. The first that suits it gives the values. None has dispersion or tells magnetic orders apart. For nine in ten dense, nonmagnetic crystals, volume was within 1% of r²SCAN's, and energy above competing phases within 25 meV per atom. ASE relaxes each structure, and our own scripts compare their energies. A gas is taken as a solid, with a fixed correction to r²SCAN's gas in the potentials that learned that functional.", "caveats": ["This crystal's bonds form no network in three dimensions. If its parts are held together only weakly, the volume can be far off, since the energy then changes little with the gaps between them and no potential has dispersion."]}, "notes": ["potential | learned from | space group | volume (Å³ per atom) | formation energy (eV per atom) | height above the lowest mixture (meV per atom) | height above the formula's lowest other listed structure (meV per atom)", "Fixed settings of the potentials' relaxations of a crystal and its competing phases, unless a run says otherwise: BFGS moves the atoms and the cell together, in steps of up to 0.15 Å, until the forces are under 0.003 eV/Å or ten energies in a row lie within 0.04 meV per atom. It stops after 300 steps, or fewer in a cell of over 20 atoms, and has then settled only if its energy moved by under 2 meV per atom in the last fifth of those steps."], "caution": "Some of these results are doubtful; see the notes after them.", "values": {"volume_in_a_learned_potential_at_its_own_relaxed_structure_in_Å³_per_atom": 34.48, "formation_energy_in_a_learned_potential_at_its_own_relaxed_structures_in_eV_per_atom": -0.936, "energy_above_competing_phases_in_a_learned_potential_at_its_own_relaxed_structures_in_meV_per_atom": -199}, "structure": {"cell": {"a": 8.793, "b": 5.536, "c": 10.9, "beta": 107.8}, "sites": [["Ga", "4e", 0.2019, 0.0016, 0.0498], ["Br", "4e", 0.0008, 0.7271, 0.3831], ["Br", "4e", 0.3307, 0.2447, 0.4516], ["Br", "4e", 0.3318, 0.7506, 0.712]], "relaxed_in": "r²SCAN+rVV10", "starting_structure": "a measured one from the Crystallography Open Database"}, "notes_on_the_results": {"notes": ["Learned potentials relaxed the crystal again, with its symmetry kept, so the structure and all values here come from their relaxations and not from DFT's. They give no moments and no gap. This is PET-MAD's structure.", "Relaxed GaBr₃: space group P2_1/c, 16 atoms in the primitive cell, 34.48 Å³ per atom, 3.73 g/cm³", "{\"group\": \"P2_1/c\", \"cell\": {\"a\": 9.038, \"b\": 5.708, \"c\": 11.236, \"beta\": 107.84}, \"sites\": [[\"Ga\", \"4e\", 0.1978, 0.0028, 0.0488], [\"Br\", \"4e\", 0.0014, 0.7202, 0.3871], [\"Br\", \"4e\", 0.3239, 0.2523, 0.4534], [\"Br\", \"4e\", 0.3265, 0.7394, 0.7067]]}", "Neighbours: Ga has 4 Br (2 at 2.27 and 2 at 2.47 Å) [GaBr₄ tetrahedron, angles 93 to 122°]. Br1 has 2 Ga at 2.47 Å (87° apart). Br2 has 1 Ga at 2.27 Å. Br3 has 1 Ga at 2.27 Å. The shortest Ga–Ga distance is 3.40 Å.", "The strongest bonds, judged by their lengths, form separate Ga₂Br₆ groups, and the shortest contact between those is Br–Br at 3.95 Å.", "PET-MAD | r²SCAN | P2_1/c | 34.48 | −0.936 | −199 | 0", "PET-OMATPES | r²SCAN | P2_1/c | 34.89 | −0.936 | −201 | 3", "PET-OMat | PBE | P2_1/c | 43.15 | −0.836 | −168 | 2", "MACE-MPA-0 | PBE | P2_1/c | 40.05 | −0.838 | −169 | −2", "Each potential's energies are on its own scale. It relaxed the elements too, and the listed phases that were likeliest to compete: one compound of another formula and one other structure of this formula. In PET-MAD the energy above these competing phases is −199 meV per atom, which is the height above the mixture. The crystal lies within 5 meV per atom of the lowest other listed structure in that potential, which counts as a tie.", "In each potential, the lowest mixture is 83% Ga₃Br₇ (structure by analogy, space group Pna2_1) and 17% elemental Br (space group Cmce), by atoms. In each potential, the formula's lowest other listed structure is GaBr₃ (structure by analogy, space group C2/m, relaxed from P-1).", "In PET-OMat and MACE-MPA-0, which learned PBE, the volume is at least 14% larger than in PET-MAD and PET-OMATPES, which learned r²SCAN, where about 2% is usual. This crystal's bonds form no network in three dimensions. If its parts are held together only weakly, the volume can be far off, since the energy then changes little with the gaps between them and no potential has dispersion.", "Relaxing the crystal took 19 steps in PET-MAD, 18 steps in PET-OMATPES (from PET-MAD's result), 48 steps in PET-OMat and 55 steps in MACE-MPA-0."]}, "run_times": {"this_calculation": ["The learned potentials MACE-MPA-0, PET-MAD, PET-OMat and PET-OMATPES, relaxation in each, 7 runs: from 19 s (4 atoms) to 82 s (40 atoms) on 4 vCPUs, summing to 5.0 min."]}}